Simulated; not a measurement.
{"formula": "Mg2TeS", "space_group": "P3m1", "property": "point defect", "of": {"defect": "S on Te's site"}, "method": {"name": "r²SCAN+rVV10 supercell at one k-point, searched from several starting structures in PBEsol, corrected for its size, and set against HSE06's band edges", "program": "VASP 6.6.1, with our DFT code for the band edges and the permittivity, and pydefect 0.10.1 for the correction"}, "notes": ["Charges from +2 to −2 were calculated, in a supercell of 48 atoms whose images lie 11.0 Å apart. There, at one mean-value k-point, away from Γ, VASP relaxed 15 defect structures with PBEsol, and then, with r²SCAN+rVV10, the best at each charge that the defect held. A relaxation stops, often at its first step in the second functional, once it is predicted to gain under 4 meV more in the first or 8 meV in the second, and that gain is counted. One that runs out of steps may have up to 50 meV left. The size correction (after Kumagai and Oba) uses a static permittivity of 7.0 to 7.7 by axis.", "An electron that might trap itself beside it wasn't sought. Only the nearest neighbours are listed, so longer bonds may be left out.", "The remaining notes are on the crystal's structure and ground state.", "The gap in r²SCAN+rVV10 is typically 20 to 30% too narrow, by our tests.", "With spin–orbit coupling a gap in r²SCAN+rVV10 is usually too narrow, so it needn't be nearer the real one than the gap without."], "caution": "Some of these results are doubtful; see the notes after them.", "structure": {"cell": {"a": 4.275, "c": 6.96}, "sites": [["Mg", "1a", 0, 0, 0], ["Mg", "1b", "1/3", "2/3", 0.4371], ["Te", "1a", 0, 0, 0.5984], ["S", "1b", "1/3", "2/3", 0.0867]], "relaxed_in": "r²SCAN+rVV10", "starting_structure": "a calculated one from the Open Quantum Materials Database"}, "values": {"stable_charges": null, "transition_levels": null, "formation_energy_with_fermi_level_at_valence_band_top_eV": null, "formation_energy_with_fermi_level_in_mid_gap_eV": null}, "ground_state": {"method": "r²SCAN+rVV10", "program": "our DFT code", "energy_above_hull_meV_per_atom": 91, "magnetic_order": "none"}, "notes_on_the_results": {"notes": ["The band edges are HSE06's, by our DFT code, 2.4 eV apart. Aligned by the mean electrostatic potential, HSE06's valence-band top lies 0.30 eV below r²SCAN+rVV10's, and its conduction-band bottom 0.03 eV above r²SCAN+rVV10's, whose gap is 2.07 eV with the supercell's settings. These values leave out spin–orbit coupling, which narrows the ground state's gap by 0.27 eV. Unless it is said below, a deep level stays put while those edges move, so its depth changes by that edge's shift.", "The defect's levels aren't settled, since at a charge of +2 the whole cell rearranged. Started from the same rearrangement, the perfect supercell gains nothing that matters in PBEsol, so the rearrangement is the defect's own, and reaches too far for this cell.", "The study goes on without counting those runs of the defect, so none of the numbers below is settled. That leaves no calculated state at a charge of +2, though one there may be stable. It may lie far lower, so any formation energy below may be far too high, and any charge beyond those that were calculated is a guess. The states that are counted give no level in the gap.", "At a charge of 0, it has 4 Mg at 2.45 to 2.54 Å, where Te had 4 Mg at 2.71 to 2.80 Å.", "Formation energy, not settled: 0.00 eV with the Fermi level in mid-gap (0.00 eV at the valence-band top and 0.00 eV at the conduction-band bottom), under the conditions of growth that favour the defect most, with chemical potentials, counted from the elements at 0 K, of −1.43 eV for S and −0.09 eV for Te, in equilibrium with solid MgS from the Materials Project and solid MgTe from the Materials Project. These energies put the crystal 91 meV per atom above its competing phases of other formulas, so it is taken as level with them, which narrows the chemical potentials' range or fixes them.", "At a charge of +2 at least one starting structure didn't settle, or rearranged the whole cell, and is left out.", "These further numbers aren't settled. A state at a charge of +2 isn't counted, since the whole cell rearranged. If it is counted, then by r²SCAN+rVV10's own states, at +2 and 0, the uncounted state at a charge of +2 misses being stable by 2.02 eV.", "The remaining notes are on the crystal's structure and ground state.", "Another structure of this formula, one from Alexandria in space group I-42d, lies 35 meV per atom below the crystal."], "on_the_method": {"known_error": "This sort of defect wasn't checked systematically, but donors' levels deeper than 0.1 eV were 0.4 eV from measured ones on average, and anion vacancies' 0.6 eV; formation energies were 0.5 eV off for Schottky and Frenkel pairs, nearly all in halides, and a like calculation of neutral oxygen vacancies was 0.8 eV off."}}, "run_times": {"this_property": ["Our DFT code, r²SCAN single point, 2 runs (4 atoms): 9 s (108 k-points) and 10 s (450 k-points) on 4 vCPUs (AMD EPYC).", "Our DFT code, r²SCAN single point with band energies, 2 runs (4 atoms, 108 k-points): 6 s (bands at 3 k-points) and 11 s (bands at 69 k-points) on 4 vCPUs (AMD EPYC).", "Our DFT code, HSE06 single point (4 atoms, 108 k-points): 23 s on 16 vCPUs (Intel Xeon).", "Our DFT code, r²SCAN single point with band energies (4 atoms, 240 k-points, bands at 4 k-points): 4 s on 4 vCPUs (Intel Xeon).", "Our DFT code, r²SCAN DFPT Γ-point phonons, permittivity and Born charges with their ground state (4 atoms, 196 k-points, further k-points of its own for the field's response): 49 s on 4 vCPUs (Intel Xeon).", "pydefect, finite-size charge corrections, 16 runs: 2 to 3 s each on 4 vCPUs (AMD EPYC), summing to 42 s.", "Its runs, timed or not, include those on the perfect crystal, and any on an element, but not those behind its hull of competing phases."]}}